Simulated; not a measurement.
{"formula": "Rb2Cr2O7", "space_group": "C2/c", "property": "Raman spectrum", "method": {"name": "harmonic modes at Γ, from force constants, Born charges and Raman tensors by perturbation theory in r²SCAN, with Placzek's formula for a powder's areas at 532 nm and 300 K, off resonance", "program": "The DFT code, with our own scripts for the modes, their symmetries and their areas", "known_error": "In our tests on 40 insulators, half of 110 measured Raman lines were met within 1.4%, and nine in ten within 7%; the line of largest area was the one that is measured strongest in 8 of 10 crystals (whose spectra we took from memory), and no efficiency was set against a measured one."}, "notes": ["Strongest means of largest area. Widths aren't calculated, and a narrow line may stand taller.", "Only a few kinds of bond are examined in naming a mode's motion, so it may also stretch others.", "The remaining notes are on the crystal's structure and ground state.", "In a chromate or an alkali metal's vanadate, the gap in r²SCAN can be too wide, as four were by 15 to 23% in our tests."], "structure": {"cell": {"a": 13.326, "b": 7.605, "c": 7.712, "beta": 91.57}, "sites": [["Rb", "8f", 0.1461, 0.1453, 0.3516], ["Cr", "8f", 0.101, 0.3289, 0.859], ["O", "4e", 0, 0.5632, 0.25], ["O", "8f", 0.0585, 0.2016, 0.0073], ["O", "8f", 0.1583, 0.2093, 0.7203], ["O", "8f", 0.1763, 0.4737, 0.9397]], "relaxed_in": "r²SCAN", "starting_structure": "a measured one from the Crystallography Open Database"}, "values": {"lines_allowed_by_symmetry": 33, "strongest_line_cm-1": 980, "strongest_line_percent_of_area": 21, "strongest_line_efficiency_1e-9_per_cm_per_sr": 140, "total_efficiency_1e-9_per_cm_per_sr": 660, "lines": [{"frequency_cm-1": 23, "symmetry": "Bg", "area_percent_of_strongest": null, "kinetic_energy_and_motion": "Rb 53%, O 31%, Cr 16%"}, {"frequency_cm-1": 42, "symmetry": "Bg", "area_percent_of_strongest": null, "kinetic_energy_and_motion": "O 38%, Cr 34%, Rb 28%; shifts Cr₂O₇ groups"}, {"frequency_cm-1": 48, "symmetry": "Ag", "area_percent_of_strongest": null, "kinetic_energy_and_motion": "Rb 73%, O 17%"}, {"frequency_cm-1": 53, "symmetry": "Ag", "area_percent_of_strongest": 9, "kinetic_energy_and_motion": "Rb 51%, O 30%, Cr 19%"}, {"frequency_cm-1": 60, "symmetry": "Bg", "area_percent_of_strongest": 5, "kinetic_energy_and_motion": "Rb 48%, O 29%, Cr 23%"}, {"frequency_cm-1": 71, "symmetry": "Ag", "area_percent_of_strongest": 6, "kinetic_energy_and_motion": "Rb 78%, O 17%"}, {"frequency_cm-1": 76, "symmetry": "Bg", "area_percent_of_strongest": 8, "kinetic_energy_and_motion": "O 49%, Rb 36%, Cr 16%; turns Cr₂O₇ groups"}, {"frequency_cm-1": 85, "symmetry": "Ag", "area_percent_of_strongest": 5, "kinetic_energy_and_motion": "O 60%, Rb 31%"}, {"frequency_cm-1": 85, "symmetry": "Bg", "area_percent_of_strongest": 3, "kinetic_energy_and_motion": "Rb 58%, O 24%, Cr 18%"}, {"frequency_cm-1": 90, "symmetry": "Ag", "area_percent_of_strongest": 15, "kinetic_energy_and_motion": "O 46%, Cr 32%, Rb 22%"}, {"frequency_cm-1": 115, "symmetry": "Bg", "area_percent_of_strongest": 6, "kinetic_energy_and_motion": "Rb 54%, O 31%"}, {"frequency_cm-1": 125, "symmetry": "Bg", "area_percent_of_strongest": "<1", "kinetic_energy_and_motion": "O 77%; turns Cr₂O₇ groups"}, {"frequency_cm-1": 133, "symmetry": "Bg", "area_percent_of_strongest": 9, "kinetic_energy_and_motion": "O 88%; bends Cr₂O₇ groups"}, {"frequency_cm-1": 137, "symmetry": "Ag", "area_percent_of_strongest": 19, "kinetic_energy_and_motion": "O 71%, Cr 15%; bends Cr₂O₇ groups"}, {"frequency_cm-1": 141, "symmetry": "Ag", "area_percent_of_strongest": 2, "kinetic_energy_and_motion": "O 56%, Rb 31%"}, {"frequency_cm-1": 232, "symmetry": "Ag", "area_percent_of_strongest": 42, "kinetic_energy_and_motion": "O 79%, Cr 21%; bends Cr₂O₇ groups"}, {"frequency_cm-1": 237, "symmetry": "Bg", "area_percent_of_strongest": 23, "kinetic_energy_and_motion": "O 82%, Cr 18%; bends Cr₂O₇ groups"}, {"frequency_cm-1": 242, "symmetry": "Ag", "area_percent_of_strongest": 52, "kinetic_energy_and_motion": "O 83%, Cr 17%; bends Cr₂O₇ groups"}, {"frequency_cm-1": 342, "symmetry": "Bg", "area_percent_of_strongest": "<1", "kinetic_energy_and_motion": "O 99%; bends Cr₂O₇ groups"}, {"frequency_cm-1": 380, "symmetry": "Ag", "area_percent_of_strongest": 18, "kinetic_energy_and_motion": "O 87%; bends Cr₂O₇ groups"}, {"frequency_cm-1": 387, "symmetry": "Ag", "area_percent_of_strongest": 22, "kinetic_energy_and_motion": "O 89%; bends Cr₂O₇ groups"}, {"frequency_cm-1": 393, "symmetry": "Bg", "area_percent_of_strongest": 7, "kinetic_energy_and_motion": "O 84%, Cr 16%; bends Cr₂O₇ groups"}, {"frequency_cm-1": 398, "symmetry": "Bg", "area_percent_of_strongest": 7, "kinetic_energy_and_motion": "O 79%, Cr 21%; bends Cr₂O₇ groups"}, {"frequency_cm-1": 408, "symmetry": "Ag", "area_percent_of_strongest": 21, "kinetic_energy_and_motion": "O 83%, Cr 17%; bends Cr₂O₇ groups"}, {"frequency_cm-1": 412, "symmetry": "Bg", "area_percent_of_strongest": 2, "kinetic_energy_and_motion": "O 84%, Cr 16%; bends Cr₂O₇ groups"}, {"frequency_cm-1": 601, "symmetry": "Ag", "area_percent_of_strongest": 11, "kinetic_energy_and_motion": "O 61%, Cr 39%; stretches Cr–O symmetrically"}, {"frequency_cm-1": 783, "symmetry": "Bg", "area_percent_of_strongest": 2, "kinetic_energy_and_motion": "O 77%, Cr 23%; stretches Cr–O antisymmetrically"}, {"frequency_cm-1": 949, "symmetry": "Bg", "area_percent_of_strongest": "<1", "kinetic_energy_and_motion": "O 96%; stretches Cr–O symmetrically"}, {"frequency_cm-1": 970, "symmetry": "Ag", "area_percent_of_strongest": 28, "kinetic_energy_and_motion": "O 70%, Cr 30%; stretches Cr–O antisymmetrically"}, {"frequency_cm-1": 980, "symmetry": "Ag", "area_percent_of_strongest": 100, "kinetic_energy_and_motion": "O 83%, Cr 17%; stretches Cr–O"}, {"frequency_cm-1": 984, "symmetry": "Bg", "area_percent_of_strongest": 17, "kinetic_energy_and_motion": "O 67%, Cr 33%; stretches Cr–O antisymmetrically"}, {"frequency_cm-1": 1003, "symmetry": "Ag", "area_percent_of_strongest": 29, "kinetic_energy_and_motion": "O 68%, Cr 32%; stretches Cr–O antisymmetrically"}, {"frequency_cm-1": 1009, "symmetry": "Bg", "area_percent_of_strongest": 20, "kinetic_energy_and_motion": "O 68%, Cr 32%; stretches Cr–O antisymmetrically"}], "optical_modes_by_where_symmetry_allows_them": {"Raman": "16Ag + 17Bg", "infrared": "15Au + 15Bu"}, "mean_electronic_permittivity": 2.76}, "ground_state": {"method": "r²SCAN", "program": "dft", "energy_above_hull_meV_per_atom": 0, "magnetic_order": "none"}, "notes_on_the_results": {"notes": ["Its lines under 50 cm⁻¹ aren't counted among the strongest, in the shares or in the efficiencies. They lie close to the laser's own line, and their areas go nearly as the inverse square of an unsure frequency. As calculated, and in percent of the strongest line above 50 cm⁻¹, those areas are 94 at 23, 13 at 42 and 21 at 48 cm⁻¹.", "In the vibration at 980 cm⁻¹, with the largest move of an atom taken as 0.1 Å, the first-order changes of length include −0.03 to +0.12 Å for Cr–O (1.60 to 1.77 Å long, and changing most at 1.61) and −0.07 to 0.00 Å for Rb–O (2.89 to 3.43 Å long, and changing most at 2.89).", "For the three strongest lines above 50 cm⁻¹, the sites with at least 15% of the kinetic energy are: O3 (54%), O2 (24%) and Cr (17%) in the Ag line at 980 cm⁻¹; O3 (40%), O2 (40%) and Cr (17%) in the Ag line at 242 cm⁻¹; O4 (75%) and Cr (21%) in the Ag line at 232 cm⁻¹. An element's sites are numbered in the structure's order.", "A separate calculation of its harmonic spectrum, by frozen waves, found no imaginary mode at its own wavevectors."]}, "run_times": {"this_property": ["r²SCAN DFPT Γ-point phonons, permittivity and Born charges with their ground state (22 atoms, 3×3×3 k-mesh, further k-points of its own for the field's response): 5.9 min on 4 vCPUs (Intel Xeon Platinum 8175M).", "r²SCAN DFPT Raman tensors and χ⁽²⁾ with their ground state (22 atoms, 2×2×2 k-mesh, 3×3×3 k-mesh for the density and further k-points of its own for the field's response): 1.9 min on 16 vCPUs (Intel Xeon).", "Together these used 53 vCPU-minutes."]}}